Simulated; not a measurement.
{"material": "amorphous SiO₂/largely crystalline HfO₂ with an oxide layer of 50% Li and 50% Sn, at 3.6×10¹⁴ cations/cm²", "family": "thinner and thicker dipole layers between amorphous silica and largely crystalline hafnia", "design": {"dopant": "Sn", "codopant": "Li", "share": 50, "cations": 4}, "added_cations_1e14_per_cm2": {"Li": 1.81, "Sn": 1.81}, "method": "Learned potentials made this structure. NEP89 quenched the two films, and PET-MAD relaxed them, and then, with every mass set to 25 u, melted the middle of the stack at 5000 K, held it at 3200 K for 4.5 ps, cooled it to 1400 K in 9 ps and then to 100 K, and relaxed it. r²SCAN at 500 eV (PAW, Γ point, dipole correction) then relaxed it for up to 12 steps, towards 0.12 eV/Å. Atoms tagged 0 stayed where the potentials put them, and those tagged 2 moved as one body. The undoped stacks' and crystalline oxides' values were calculated beforehand in the DFT code, with the same PAW files. A threshold shift is the vacuum step of a blank, which is the same stack with a layer of HfO₂, less this stack's. The blank's layer has as many cations as this one. What HSE06 adds to the blank is taken from a blank with eight. No cell was tested for whether bonds still join the silica to the hafnia.", "check_against_measurements": "At this dose the method failed its check. With La, Al and Y, mean shifts from the blank were 0.165 V off, where predicting no shift gives 0.166, though the three came out in the measured order. From the stack with no layer, which wasn't the check's zero, they were 0.05 V off. The measured values were interpolated or scaled from other doses, and the other elements and quantities are unchecked at this one. No measured shift was compared for Li. No measured shift was compared for Sn.", "limits": "There is no silicon channel, gate metal or fixed charge, and the layer was put at the interface by hand. The potentials have no explicit long-range electrostatics. PET-MAD's energies favour large dipoles more than r²SCAN's do, so it probably exaggerates differences between layers. The slab's free faces can set its gap. The melt's height is fixed by an assumed volume for each oxide, which the added thickness mostly repeats.", "note": "This is one small glass. Its step scatters from glass to glass by 0.6 to 1.2 V, depending on the layer, so only the mean of many is a prediction. A state's shares are as the DFT code divides it among the atoms, and another division would give other shares.", "zero_of_the_shifts": "The blank only adds HfO₂ to HfO₂, which should shift nothing, yet its vacuum step lies 0.21 ± 0.05 V from that of the stack with no layer, for an unknown cause. So the zero of these shifts is unsure by about that much, and those from the blank were mostly more negative than the measured ones.", "threshold_shift_of_all_cells_V": {"mean": -0.306, "standard_error": 0.077, "cells": 124, "mean_from_the_stack_with_no_layer": -0.094}, "r2SCAN": {"vacuum_step_hafnia_less_silica_eV": -1.391, "slab_gap_eV": 3.429, "highest_filled_state_shares": {"Si": 0.0, "O": 0.93, "Hf": 0.05, "Li": 0.01, "Sn": 0.0}, "lowest_empty_state_shares": {"Si": 0.04, "O": 0.57, "Hf": 0.07, "Li": 0.01, "Sn": 0.31}, "threshold_shift_V": -0.43, "largest_force_left_eV_per_angstrom": 0.059, "dopants": {"Li": {"effective_coordination_number": 3.55, "oxygen_bond_angstrom": 1.912, "share_of_its_oxygens_on_Si": 0.0, "share_of_its_oxygens_on_Hf": 1.0}, "Sn": {"effective_coordination_number": 4.45, "oxygen_bond_angstrom": 1.994, "share_of_its_oxygens_on_Si": 0.44, "share_of_its_oxygens_on_Hf": 0.67}}, "Si_O_Si_bridges": 42, "oxygens_on_one_Si": 12, "O_O_bonds": 0}, "structure_from_the_learned_potentials": {"cell_angstrom": [10.5, 10.5, 27.0], "elements": "Si Si Si O O O O O Si O O O O O O O O O Si O Si O O O Si O O O O O Si O Si O O Si Si O Si Si Si O O O Si O O O Si O O Si O Si Si O O O O O O O O Si O O O Si Si O Si Si Hf O O Hf Hf O Hf O O O O O O Hf O Hf O Hf Hf O O Hf Hf O O O O Hf O O Hf O O O O Hf Hf Hf O Hf O O O O O Hf O O O O O Hf O Hf Hf O Hf O O O Hf O Hf O O O O O Hf O O O Li O O O O Sn O Li Sn", "tags": "101000110010010110110100101010110101100011110110011011010001100101011000122122212221121222221212122211121121112211112121112121221111222221211121111111111", "positions_angstrom": [[6.267, 7.969, 11.122], [5.356, 6.507, 5.73], [5.411, 1.845, 9.117], [4.18, 5.397, 5.569], [1.628, 4.806, 5.497], [1.114, 8.47, 7.664], [4.663, 2.976, 9.995], [6.358, 4.414, 11.446], [8.049, 5.33, 5.941], [6.78, 2.412, 8.394], [9.385, 2.7, 14.289], [6.089, 2.103, 5.877], [2.906, 4.525, 7.793], [2.341, 7.293, 14.024], [0.042, 10.028, 5.865], [7.312, 1.311, 12.377], [5.127, 7.778, 12.229], [6.75, 5.894, 5.136], [2.871, 5.624, 9.025], [6.931, 9.416, 11.443], [1.043, 8.726, 6.071], [5.613, 7.969, 9.612], [2.514, 9.02, 5.512], [9.442, 9.755, 8.198], [0.37, 1.837, 9.322], [4.476, 9.098, 7.416], [2.685, 2.038, 12.067], [7.927, 3.803, 6.45], [2.076, 10.035, 12.445], [8.487, 1.21, 6.647], [9.662, 3.65, 10.202], [1.268, 0.809, 10.177], [0.017, 8.71, 8.821], [1.188, 3.929, 13.193], [3.513, 2.834, 5.856], [2.751, 3.278, 13.057], [10.283, 2.992, 12.991], [0.571, 7.324, 5.411], [4.574, 1.642, 6.229], [4.758, 7.742, 8.25], [5.021, 10.309, 14.605], [9.283, 2.109, 9.774], [5.647, 0.736, 10.285], [4.922, 0.095, 12.907], [0.358, 5.767, 5.85], [0.751, 3.382, 9.798], [0.775, 8.676, 10.236], [5.62, 6.753, 7.312], [9.351, 6.058, 8.376], [1.436, 5.968, 9.745], [8.988, 4.893, 9.468], [4.083, 9.208, 5.835], [3.999, 5.325, 10.159], [1.263, 7.204, 10.835], [9.804, 0.37, 7.069], [9.535, 7.438, 9.113], [4.896, 7.964, 5.11], [0.142, 5.61, 7.471], [4.504, 1.344, 7.834], [0.225, 1.55, 12.427], [4.006, 4.193, 12.504], [0.369, 1.413, 7.773], [4.37, 0.25, 5.411], [4.845, 4.239, 10.988], [9.456, 5.36, 5.115], [0.302, 6.687, 12.028], [3.315, 7.041, 8.416], [1.577, 0.868, 11.781], [6.2, 0.307, 11.761], [8.207, 6.273, 7.262], [3.06, 4.377, 6.169], [7.349, 2.369, 6.858], [8.1, 10.391, 17.763], [9.91, 5.277, 21.833], [6.413, 8.084, 21.889], [4.883, 10.333, 17.758], [1.163, 9.235, 21.458], [9.912, 0.027, 21.835], [8.16, 3.985, 21.462], [10.006, 3.934, 18.159], [1.162, 7.765, 20.067], [1.16, 5.241, 19.875], [2.91, 5.278, 21.829], [4.224, 5.883, 15.86], [2.812, 3.847, 17.996], [2.912, 1.402, 20.359], [9.881, 6.438, 18.136], [8.163, 9.234, 21.462], [6.408, 2.835, 21.89], [6.41, 1.398, 20.364], [1.161, 3.985, 21.457], [8.159, 2.514, 20.076], [4.899, 3.526, 16.652], [2.912, 6.652, 20.359], [8.315, 5.186, 17.853], [4.67, 10.491, 19.877], [9.283, 5.657, 14.002], [2.912, 8.088, 21.885], [4.667, 5.242, 19.877], [4.662, 3.985, 21.46], [1.067, 6.303, 15.969], [2.82, 6.416, 18.1], [9.876, 2.597, 16.617], [8.162, 7.764, 20.073], [8.084, 3.711, 16.602], [1.099, 3.661, 16.178], [8.161, 5.238, 19.879], [2.97, 7.633, 16.126], [3.404, 8.542, 12.786], [5.109, 4.295, 14.71], [4.664, 7.766, 20.071], [9.909, 1.399, 20.362], [6.295, 2.755, 14.615], [6.413, 5.899, 18.119], [9.739, 9.284, 17.73], [6.613, 10.249, 14.808], [8.161, 10.489, 19.88], [4.487, 5.158, 17.752], [6.411, 5.275, 21.836], [9.885, 1.288, 18.244], [6.447, 5.533, 14.011], [4.385, 0.745, 15.826], [1.16, 10.491, 19.875], [7.743, 5.436, 12.6], [9.914, 8.087, 21.885], [2.802, 2.406, 16.558], [4.665, 9.235, 21.46], [1.159, 2.514, 20.068], [0.971, 10.345, 17.711], [1.102, 1.23, 16.273], [6.456, 1.275, 18.237], [6.562, 9.241, 17.619], [6.413, 6.649, 20.363], [4.662, 2.516, 20.07], [9.911, 6.65, 20.361], [6.412, 0.025, 21.838], [2.913, 0.028, 21.828], [2.74, 7.486, 11.311], [2.909, 2.838, 21.883], [4.155, 8.924, 14.735], [1.136, 5.085, 17.681], [3.272, 3.088, 14.568], [9.912, 2.837, 21.887], [2.966, 1.017, 18.139], [6.528, 2.59, 16.81], [8.525, 1.032, 16.075], [7.474, 6.932, 11.411], [1.478, 8.877, 16.516], [3.935, 8.703, 17.458], [7.663, 1.41, 14.319], [9.391, 3.835, 11.842], [10.464, 7.784, 16.938], [0.646, 6.21, 13.952]]}, "structure_after_r2SCAN": {"cell_angstrom": [10.5, 10.5, 27.0], "elements": "Si Si Si O O O O O Si O O O O O O O O O Si O Si O O O Si O O O O O Si O Si O O Si Si O Si Si Si O O O Si O O O Si O O Si O Si Si O O O O O O O O Si O O O Si Si O Si Si Hf O O Hf Hf O Hf O O O O O O Hf O Hf O Hf Hf O O Hf Hf O O O O Hf O O Hf O O O O Hf Hf Hf O Hf O O O O O Hf O O O O O Hf O Hf Hf O Hf O O O Hf O Hf O O O O O Hf O O O Li O O O O Sn O Li Sn", "tags": "101000110010010110110100101010110101100011110110011011010001100101011000122122212221121222221212122211121121112211112121112121221111222221211121111111111", "positions_angstrom": [[6.33, 7.979, 11.076], [5.356, 6.507, 5.73], [5.419, 1.835, 9.099], [4.18, 5.397, 5.569], [1.628, 4.806, 5.497], [1.114, 8.47, 7.664], [4.704, 2.957, 10.008], [6.424, 4.44, 11.396], [8.049, 5.33, 5.941], [6.78, 2.412, 8.394], [9.41, 2.805, 14.188], [6.089, 2.103, 5.877], [2.906, 4.525, 7.793], [2.411, 7.334, 13.914], [0.042, 10.028, 5.865], [7.36, 1.348, 12.241], [5.205, 7.785, 12.194], [6.75, 5.894, 5.136], [2.894, 5.62, 9.014], [7.003, 9.424, 11.382], [1.043, 8.726, 6.071], [5.634, 7.98, 9.59], [2.514, 9.02, 5.512], [9.442, 9.755, 8.198], [0.383, 1.837, 9.314], [4.476, 9.098, 7.416], [2.747, 2.073, 12.005], [7.927, 3.803, 6.45], [2.13, 10.067, 12.413], [8.487, 1.21, 6.647], [9.665, 3.647, 10.152], [1.306, 0.827, 10.155], [0.017, 8.71, 8.821], [1.24, 3.99, 13.072], [3.513, 2.834, 5.856], [2.796, 3.343, 12.953], [10.343, 3.05, 12.913], [0.571, 7.324, 5.411], [4.574, 1.642, 6.229], [4.758, 7.742, 8.25], [5.07, 10.381, 14.481], [9.295, 2.095, 9.767], [5.657, 0.682, 10.205], [4.962, 0.122, 12.785], [0.358, 5.767, 5.85], [0.754, 3.393, 9.747], [0.794, 8.699, 10.217], [5.62, 6.753, 7.312], [9.351, 6.058, 8.376], [1.474, 5.957, 9.753], [8.966, 4.878, 9.432], [4.083, 9.208, 5.835], [4.08, 5.334, 10.084], [1.321, 7.238, 10.789], [9.804, 0.37, 7.069], [9.55, 7.43, 9.121], [4.896, 7.964, 5.11], [0.142, 5.61, 7.471], [4.504, 1.344, 7.834], [0.29, 1.591, 12.406], [4.046, 4.266, 12.418], [0.369, 1.413, 7.773], [4.37, 0.25, 5.411], [4.918, 4.261, 10.93], [9.456, 5.36, 5.115], [0.353, 6.743, 11.978], [3.315, 7.041, 8.416], [1.633, 0.901, 11.751], [6.258, 0.311, 11.67], [8.207, 6.273, 7.262], [3.06, 4.377, 6.169], [7.349, 2.369, 6.858], [8.101, 10.493, 17.592], [9.924, 5.418, 21.65], [6.428, 8.225, 21.706], [4.886, 10.473, 17.598], [1.178, 9.376, 21.275], [9.926, 0.168, 21.652], [8.175, 4.126, 21.279], [10.004, 4.074, 17.995], [1.176, 7.906, 19.884], [1.175, 5.382, 19.692], [2.925, 5.418, 21.646], [4.246, 6.014, 15.71], [2.834, 3.986, 17.828], [2.926, 1.542, 20.176], [9.898, 6.581, 17.962], [8.178, 9.375, 21.279], [6.423, 2.976, 21.707], [6.425, 1.539, 20.181], [1.176, 4.126, 21.274], [8.174, 2.655, 19.893], [4.952, 3.657, 16.498], [2.927, 6.792, 20.176], [8.326, 5.333, 17.667], [4.684, 10.632, 19.694], [9.341, 5.715, 13.938], [2.927, 8.228, 21.702], [4.682, 5.382, 19.694], [4.676, 4.126, 21.276], [1.095, 6.434, 15.849], [2.839, 6.551, 17.934], [9.878, 2.725, 16.469], [8.177, 7.905, 19.89], [8.076, 3.829, 16.457], [1.101, 3.79, 16.024], [8.175, 5.379, 19.696], [2.976, 7.76, 16.025], [3.478, 8.576, 12.704], [5.137, 4.424, 14.572], [4.679, 7.906, 19.888], [9.924, 1.54, 20.179], [6.321, 2.883, 14.397], [6.428, 6.049, 17.95], [9.749, 9.408, 17.552], [6.664, 10.343, 14.658], [8.175, 10.63, 19.696], [4.516, 5.282, 17.584], [6.426, 5.416, 21.653], [9.909, 1.407, 18.066], [6.503, 5.662, 13.931], [4.432, 0.851, 15.663], [1.174, 10.631, 19.692], [7.804, 5.477, 12.549], [9.929, 8.228, 21.702], [2.796, 2.54, 16.414], [4.68, 9.376, 21.277], [1.174, 2.655, 19.885], [0.994, 10.452, 17.518], [1.12, 1.351, 16.097], [6.475, 1.404, 18.059], [6.54, 9.366, 17.437], [6.428, 6.79, 20.18], [4.677, 2.657, 19.887], [9.925, 6.791, 20.178], [6.427, 0.166, 21.655], [2.928, 0.169, 21.645], [2.811, 7.547, 11.215], [2.924, 2.978, 21.7], [4.218, 8.997, 14.655], [1.147, 5.207, 17.536], [3.302, 3.183, 14.463], [9.926, 2.978, 21.704], [2.972, 1.167, 17.973], [6.548, 2.704, 16.644], [8.538, 1.15, 15.922], [7.548, 6.944, 11.325], [1.447, 9.008, 16.271], [3.827, 8.897, 17.381], [7.678, 1.519, 14.177], [9.432, 3.868, 11.781], [10.44, 7.92, 16.724], [0.697, 6.277, 13.869]]}, "run_times": ["melt and quench of 2 cells with the learned potential PET-MAD, 64 runs (153 atoms): 2,410 to 6,810 s each on 4 vCPUs (AMD EPYC, Intel Xeon).", "r²SCAN relaxation, 128 runs (153 atoms): 100 to 807 s each on 16 vCPUs (AMD EPYC, Intel Xeon).", "HSE06 single point, 4 runs (153 atoms): 536 to 932 s each on 16 vCPUs (AMD EPYC, Intel Xeon)."]}